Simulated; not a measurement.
{"formula": "ZnTe", "space_group": "F-43m", "property": "sound speeds, the Debye temperature, and rough estimates of the thermal conductivity", "method": {"name": "Christoffel's equation for sound, starting from the crystal as relaxed in BEEF-vdW", "program": "VASP 6.6.1", "run_in": "BEEF-vdW", "by_quantity": ["Debye temperature, longitudinal speed of sound, transverse speed of sound: BEEF-vdW, from the elastic constants"], "in_general": "The elastic constants, from strained cells in the ground state's own method, give the speeds and the Debye temperature. Cahill's model gives the conductivity of a glass, and Slack's formula a rough one for the crystal, with no scattering calculated and the anharmonicity guessed from Poisson's ratio. In our test on 51 measured crystals, with r²SCAN's elastic constants, Slack's was typically off by a factor of 2.6, either way. The ground state's own program gives the stresses. Our own scripts fit the elastic constants to them, and apply the published formulas."}, "structure": {"cell": {"a": 6.231}, "sites": [["Zn", "4a", 0, 0, 0], ["Te", "4c", 0.25, 0.25, 0.25]], "relaxed_in": "BEEF-vdW", "starting_structure": "a measured one from the Crystallography Open Database"}, "values": {"longitudinal_sound_speed_of_a_polycrystal_in_km/s": 3.57, "shear_sound_speed_of_a_polycrystal_in_km/s": 1.99, "Debye_mean_of_the_sound_speeds_in_km/s": 2.19, "highest_sound_speed_in_any_direction_in_km/s": 3.8, "lowest_sound_speed_in_any_direction_in_km/s": 1.61, "acoustic_impedance_of_a_polycrystal_in_MRayl": 18.9, "Debye_temperature_from_the_elastic_constants_in_K": 210, "least_lattice_thermal_conductivity_at_300_K_by_Cahill's_model_in_W/(m_K)": 0.42, "lattice_thermal_conductivity_at_300_K_by_Slack's_formula_in_W/(m_K)": 6.9}, "notes_on_the_results": {"notes": ["Sound, from the elastic constants by VASP's BEEF-vdW: in a polycrystal 3.57 km/s lengthwise and 1.99 in shear, from a bulk modulus of 39.5 GPa, a shear modulus of 21.0 GPa and a density of 5.30 g/cm³. Its acoustic impedance is 18.9 MRayl.", "The three waves' speeds in km/s are 3.31, 2.29 and 2.29 along a. Over all directions they range from 1.61 to 3.80.", "Debye temperature: 210 K, from a mean speed of 2.19 km/s, which is over the single crystal's directions and weights the slowest waves most.", "Cahill's model gives 0.42 W/(m K) at 300 K for the conductivity that its lattice would have as a glass, which is roughly the least that it could have.", "Slack's formula gives 6.9 W/(m K) at 300 K, for 2 atoms in the primitive cell and a Grüneisen parameter of 1.63, which is only guessed from Poisson's ratio, 0.27. No scattering of phonons was calculated."]}, "run_times": {"this_calculation": ["The learned potential PET-OMat, finite-difference Hessian to precondition DFT's relaxation, 2 runs (2 atoms): 7 s each on 4 vCPUs (AMD EPYC).", "VASP, BEEF-vdW relaxation in a fixed cell for the elastic constants, 2 runs (2 atoms, 1,024 k-points, 2 steps): 53 to 63 s each on 16 vCPUs (AMD EPYC).", "Together these used 32 vCPU-minutes."]}}